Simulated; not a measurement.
{"formula": "La2Ti3VO10", "space_group": "I-4m2", "property": "surface energy and work function", "of": {"face": "(0 0 1)", "terminations": ["O, with La at 0.16 Å, O at 1.68 Å, O at 1.97 Å, Ti at 2.11 Å, O at 3.96 Å and V at 4.08 Å beneath it as cut", "TiO2, with O at 1.92 Å, La at 2.09 Å, O at 3.60 Å, O at 3.91 Å, Ti at 4.03 Å, O at 5.86 Å and V at 6.09 Å beneath it as cut"]}, "method": {"name": "r²SCAN on a slab", "program": "dft", "known_error": "In our r²SCAN tests on four faces of Fe and Ni, work functions were 0.25 to 1.0 eV too low, and Fe's mean surface energy matched measurement; other magnets' are untested."}, "notes": ["The slab was started in the crystal's magnetic order, and no other was tried at the face.", "The surface stress is rough: in our test on one face of a metal, it went from 0.8 to 1.9 N/m with the mesh and the thickness.", "The moments are sizes, for each element's outermost atoms, however deep those lie. Each is within a sphere whose radius is about 0.4 of its atom's shortest bond, so a change in that bond at the face changes the value by that alone.", "The cut breaks 26.0 La–O (2.81 to 2.89 Å) and 6.5 Ti–O (1.92 Å) bonds per nm², for the two new faces together.", "The slab's two sides differ, so its energy and stress are their means, and any pair of numbers is in the order of the terminations.", "In r²SCAN+U (U = 1.4 eV on Ti and 1 eV on V) the crystal is a metal. Here it's relaxed and cut without the U, which our slabs keep only for closed shells, or for magnets with a clear gap. The slab's d or f electrons may still have settled in other orbitals than the crystal's, which isn't checked directly.", "The slab's atoms weren't shaken in DFT, so any distortion that orders the orbitals at the face may have been missed. In our tests with a U on six faces whose ions have a choice of orbitals, shaking lowered two surface energies, by 12 and 23%.", "The slab is bare and stoichiometric. A learned potential (PET-OMat) chose its cut and starting positions, from which r²SCAN relaxed it, with its middle held. A reconstruction may have been missed, and no other thickness was tried.", "The remaining notes are on the crystal's structure and ground state.", "Without a U, r²SCAN can turn an insulating oxide or halide with moments into a metal.", "r²SCAN can give a metal moments that are too large, or that the real one lacks, and can choose the wrong order."], "caution": "The crystal's structure or ground state is in some doubt; see the notes after the results.", "structure": {"cell": {"a": 3.919, "c": 24.162}, "sites": [["La", "4e", 0, 0, 0.4138], ["Ti", "2a", 0, 0, 0], ["Ti", "4e", 0, 0, 0.1666], ["V", "2c", 0, 0.5, 0.25], ["O", "4e", 0, 0, 0.0793], ["O", "4e", 0, 0, 0.2427], ["O", "4f", 0, 0.5, 0.0022], ["O", "4f", 0, 0.5, 0.1613], ["O", "4f", 0, 0.5, 0.6489]], "relaxed_in": "r²SCAN", "starting_structure": "a calculated one from the Alexandria database", "slab": {"atoms": 32, "thickness_A": 12.1, "surface_cell": {"a": 3.92, "b": 7.84, "gamma": 90.0}}}, "values": {"mean_surface_energy_J_per_m2": 1.32, "work_function_eV": [1.42, 2.79], "mean_tensile_surface_stress_averaged_over_directions_N_per_m": 1.8, "outer_atoms_move_out_from_slab_middle_A": [{"O": 0.13}, {"O": -0.11, "Ti": -0.13}], "moment_within_spheres_of_topmost_atoms_μB": [{"V": 1.5}, {"V": 1.5}], "their_moment_within_spheres_in_the_crystal_μB": [{"V": 1.51}, {"V": 1.51}]}, "ground_state": {"method": "r²SCAN", "program": "dft", "energy_above_hull_meV_per_atom": 59, "magnetic_order": "antiferromagnetic"}, "notes_on_the_results": {"notes": ["The remaining notes are on the crystal's structure and ground state.", "A non-collinear magnetic order, of which none was calculated, is likely to be lower.", "In its magnetic order, a distortion shifts atoms by up to 0.04 Å, which is averaged out in the structure that is given."]}, "run_times": {"this_property": ["The learned potential PET-OMat, first guess at the structure, which DFT may not use (32 atoms): 8 s on 4 vCPUs (AMD EPYC).", "The learned potential PET-OMat, screening and relaxations of candidate slabs, 4 runs: from 97 s (at most 96 atoms, 1 face) to 8.4 min (at most 170 atoms, 4 faces) on 16 vCPUs (AMD EPYC), summing to 17 min.", "r²SCAN relaxation in a fixed cell, 4 runs (spin-polarised, cell with vacuum): from 3.4 min (32 atoms, 50 k-points, 7 steps) to 15 min (64 atoms, 30 k-points, 8 steps) on 16 vCPUs, summing to 35 min.", "r²SCAN single point, 7 runs (spin-polarised): from 1.7 min (32 atoms, 98 k-points, cell with vacuum) to 17 min (64 atoms, 70 k-points, cell with vacuum) on 16 vCPUs, summing to 51 min.", "Together these used 28 vCPU-hours.", "These runs were for 4 cuts of its faces together."]}}